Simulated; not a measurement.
{"formula": "CaV2O5", "space_group": "Pmmn", "property": "a calculation that gave no result", "of": {"calculation": "a core-hole calculation", "settings": {"element": "V", "functional": "hse06"}}, "method": {"name": "a core-hole calculation in HSE06, for the crystal as relaxed in r²SCAN+U (U = 1 eV on V)", "program": "dft"}, "notes": ["The remaining notes are on the crystal's structure and ground state.", "r²SCAN+U can choose the wrong magnetic order, or give one to a crystal that really has none.", "A U can give moments to a compound with one d electron that really has none, as it does the metal SrVO₃, and VO₂, whose ions really pair."], "structure": {"origin_choice": 2, "cell": {"a": 3.57, "b": 11.334, "c": 4.943}, "sites": [["Ca", "2a", 0.25, 0.25, 0.1525], ["V", "4e", 0.25, 0.5966, 0.3878], ["O", "2b", 0.25, 0.75, 0.5463], ["O", "4e", 0.25, 0.0745, 0.4644], ["O", "4e", 0.25, 0.6242, 0.0601]], "relaxed_in": "r²SCAN+U (U = 1 eV on V)", "starting_structure": "a calculated one from the Materials Project"}, "ground_state": {"method": "r²SCAN+U", "program": "dft", "energy_above_hull_meV_per_atom": 0, "magnetic_order": "antiferromagnetic"}, "notes_on_the_results": {"notes": ["The DFT code gave no binding energy, since with the hole the supercell's moments or occupations changed by more than it allows for a hole."]}, "run_times": {"this_calculation": ["HSE06 single point (16 atoms, 64 k-points, spin-polarised): 3.8 min on 16 vCPUs (AMD EPYC).", "PBEsol+U DFPT permittivity and Born charges with their ground state (16 atoms, 100 k-points, 400-point k-mesh for the field's response in a reduced basis, spin-polarised): 4.2 min on 16 vCPUs (Intel Xeon).", "pydefect, image-charge correction: 2 s on 4 vCPUs (AMD EPYC).", "HSE06 ΔSCF core-level binding energy from a ground state and a core-hole run, with its final state rejected (64 atoms, 16 k-points, spin-polarised): 2.3 h on 32 vCPUs (AMD EPYC).", "Together these used 75 vCPU-hours."]}}